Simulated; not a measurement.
{"title": "HF turning OH into H₂O, with NH₃ as the proton's relay, on hydroxylated monoclinic ZrO₂(-111), with 2.3 terminal OH, 2.3 bridging OH and 2.3 H₂O per nm²", "sort": "an anion's removal by an acid", "process": "chemical etching, by neutral molecules or atoms in a vacuum, with no ions, light or solvent", "equation": "*Zr + *OH + HF(g) + NH₃(g) → *Zr–F + H₂O(g) + NH₃(g)", "notation": "A star marks an atom that is bound to the rest of the solid, a dot a dangling bond, and (g) one molecule or atom in the gas.", "surface": "hydroxylated monoclinic ZrO₂(-111), with 2.3 terminal OH, 2.3 bridging OH and 2.3 H₂O per nm².", "molecules": ["HF, hydrogen fluoride", "NH₃, ammonia"], "series": [{"series": "A molecule parts over two of the surface's atoms (the etchant: HF; the surface: hydroxylated monoclinic ZrO₂(-111), with 2.3 terminal OH, 2.3 bridging OH and 2.3 H₂O per nm²; the atoms to which its halves are drawn: Zr and OH)", "what_changes": "the proton's relay", "here": "NH₃"}, {"series": "A molecule parts over two of the surface's atoms (the etchant: HF; the proton's relay: NH₃; the atoms to which its halves are drawn: a cation and OH)", "what_changes": "the surface and its site", "here": "hydroxylated monoclinic ZrO₂(-111), with 2.3 terminal OH, 2.3 bridging OH and 2.3 H₂O per nm²; Zr and OH"}], "method": {"slab": "The slab was cut from the bulk crystal, with 3 trilayers, of which the lowest is held. Water was partly split on it, at places that were sought with the learned potential PET-MAD and ranked in r²SCAN+rVV10. Its back has the same ending, which is held too. For this record DFT relaxed all but the 54 held atoms of the slab's 144 (Zr₃₆H₂₄O₈₄), in a periodic cell of 11.97 by 12.18 Å at 114° (1.33 nm²) that is 27.5 Å high. The cell's sides and the held atoms' places were set beforehand, with our DFT code, another plane-wave PAW code.", "dft": "Plane-wave PAW DFT in VASP 6.6.1, with a cutoff of 500 eV, the Γ point alone, Gaussian smearing of 0.01 eV and a dipole correction. Each gas is one molecule in a box, at the same cutoff. The PAW datasets are VASP's F_GW_new, H_GW, N_GW_new, O_GW_new and Zr_sv_GW, whose projectors are applied in real space on slabs. Structures were converged on r²SCAN+rVV10's own forces, to 0.03 eV/Å unless a doubt says otherwise, by our optimiser, in which a learned potential only chooses the next point. Each energy is then a single point from a fresh start, with its total moment held at a whole number. Where a closed shell on a slab had orbitals that polarise easily, or a narrow gap, a start with opposed moments was tried too, and a triplet if that won, if the gap was narrow or, in r²SCAN+rVV10, if one atom had filled and empty levels close together. A molecule with a small gap was tried at other total moments. Other methods began from r²SCAN+rVV10's moments, and on a slab kept an open shell's total. The lowest state is given, and that search can miss a lower one. The values in HSE06-D3(BJ), rev-vdW-DF2 and RPBE are such single points on r²SCAN+rVV10's structures, and not those methods' own minima or saddles. RPBE has no dispersion term, so can put a state that dispersion binds, as it does a large adsorbed molecule, far too high. Short launches in RPBE start each run, seed its spins, and print the charges of r²SCAN+rVV10's orbitals, which they then hold still. Their energies and forces, of which VASP can warn, aren't used. HSE06's exact exchange is on VASP's coarser grid (PRECFOCK = Fast), which by an estimate puts about 1% of such cases off by 0.02 to 0.05 eV, or over 10% of a small value.", "search": "Paths were searched with the potential PET-MAD (PET-MAD-S 1.6, learned from r²SCAN without spin), with D3(BJ) added. From 5 choices of reacting atoms it relaxed 160 poses with the bonds half made, tried to climb from 19 of them to saddles, and drove the bonds from 16 other starts, and found 15 paths, repeats included. The choices were of these sorts: over two bonded atoms; over two atoms that aren't bonded. 5 of the lowest paths were then tried in DFT. The record gives one that runs downhill from the gas if there is one, and otherwise the lowest, preferring those without side reactions. Each saddle has a negative curvature in DFT, and was followed down on both sides. A lower path, or another reaction altogether, may exist. Any barrier between the gas and the path's start wasn't searched for in DFT. Beside those counts, a second search from 36 new starts, with another learned potential, offered DFT two further paths. The path that is given came from it. The lowest product was also sought by a second search, from new starts.", "zero_point_terms": "They are harmonic, from the vibrations of 17 atoms at and around the reacting bonds, with all the others held. DFT's are from central differences of 0.03 Å, which soften the turning of an X–H, so that a free H₂'s or HF's reads up to about 200i cm⁻¹. "}, "known_errors": ["This sort of step hasn't been checked against measurements. Where 17 saddles from the same search were set against experiments, mostly for small molecules on silicon and metals, r²SCAN+rVV10's energy from the gas was off by 0.38 eV on average (70% of their mean size), and too low in 16. These checks, and any counts of repeated searches, are from calculations in our DFT code, another code. The quickest 26 of 28 steps that were searched afresh in both codes had the same sort of outcome, though in one a search found only a part of the path. Their r²SCAN+rVV10 barriers and other energies differed by a mean 0.018 eV (under 2%), and by at most 0.05 eV but for two reaction energies (0.13 and 0.28 eV), whose searches probably found different products. The other 2 weren't compared.", "In a random 44 steps with a whole barrier, a harder search from another seed moved that by a mean 0.04 eV (3%), and lowered no highest saddle by over 0.05 eV, but in two it found only a barrier 0.3 or 0.5 eV (5 or 48%) higher. Of eight with a partial or stray path, it lowered one by 1.05 eV (75% of those barriers' mean). Of 11 with no barrier, it gave a saddle in one. ", "Energies are electronic ones, extrapolated to no smearing, with no zero-point, thermal or entropy terms and no spin–orbit coupling. They hold for this slab and coverage, and the slab's size wasn't varied for this case."], "doubts": ["Some of these results are doubtful; see the notes after them."], "reacting_bonds": {"mechanism_searched": "The molecule's F goes to Zr. Its H goes to OH, which leaves as H₂O. The proton goes by way of NH₃, which takes it and gives up one of its own.", "site_and_mechanism": "over two atoms that aren't bonded", "bonds_to_form": ["Zr115–F145", "N147–H146", "O131–H148"], "bonds_to_break": ["F145–H146", "N147–H148"], "bonds_free_to_break_or_stay": ["O131–Zr105"]}, "outcome": "One saddle was found on the path. The step's largest rise is from the path's start to the products apart. The path's end is barely a minimum, and would hardly last.", "values": [{"quantity": "barrier, for a later part of the step", "definition": "The energy of the saddle less that of the path's start. Each method takes its own largest such value, among the sound states that it calculated, so in HSE06-D3(BJ) and rev-vdW-DF2 it's from the adsorbed complex to the saddle.", "eV": {"r²SCAN+rVV10": 0.08, "HSE06-D3(BJ)": 0.12, "rev-vdW-DF2": 0.1, "RPBE": 0.02}, "agreement": "The slab's 3 methods with dispersion span 0.04 eV.", "zero_point_term_to_add_eV": {"r²SCAN+rVV10": -0.11}}, {"quantity": "saddle's energy from the gas, for a later part of the step", "definition": "The energy of the saddle less that of the reactants apart. It's negative where the saddle lies below the gas's level.", "eV": {"r²SCAN+rVV10": -2.14, "HSE06-D3(BJ)": -1.98, "rev-vdW-DF2": -1.91, "RPBE": -1.08}, "agreement": "The slab's 3 methods with dispersion agree on the sign, and span 0.23 eV, or 11% of r²SCAN+rVV10's value. RPBE, without dispersion, has the same sign as r²SCAN+rVV10.", "zero_point_term_to_add_eV": {"r²SCAN+rVV10": 0.12}}, {"quantity": "reverse barrier, for a part of the step", "definition": "The energy of the saddle less that of the path's end.", "eV": {"r²SCAN+rVV10": 0.01, "HSE06-D3(BJ)": 0.03, "rev-vdW-DF2": 0.0, "RPBE": 0.05}, "agreement": "The slab's 3 methods with dispersion span 0.03 eV.", "zero_point_term_to_add_eV": {"r²SCAN+rVV10": -0.05}}, {"quantity": "largest rise", "definition": "Each method's own largest rise from one state to a later one, between the reactants and the products, among the states that it calculated. In r²SCAN+rVV10 it's from the path's start to the products apart. In r²SCAN+rVV10 its surface after the step lies 0.22 eV above the lowest product found, so a better way to the gas may need up to that much less.", "eV": {"r²SCAN+rVV10": 1.93, "HSE06-D3(BJ)": 1.87, "rev-vdW-DF2": 1.79, "RPBE": 0.76}, "agreement": "The slab's 3 methods with dispersion span 0.14 eV, or 7% of r²SCAN+rVV10's value.", "zero_point_term_to_add_eV": {"r²SCAN+rVV10": -0.24}}, {"quantity": "adsorption energy", "definition": "The energy of the adsorbed complex less that of the reactants apart. It's negative where the gas binds, before it reacts. Only places near the reacting sites were searched.", "eV": {"r²SCAN+rVV10": -2.19, "HSE06-D3(BJ)": -2.1, "rev-vdW-DF2": -2.02, "RPBE": -1.08}, "agreement": "The slab's 3 methods with dispersion agree on the sign, and span 0.17 eV, or 8% of r²SCAN+rVV10's value. RPBE, without dispersion, has the same sign as r²SCAN+rVV10.", "zero_point_term_to_add_eV": {"r²SCAN+rVV10": 0.17}}, {"quantity": "reaction energy", "definition": "The energy of the products apart less that of the reactants apart. It's negative where the step releases energy. The surface after was relaxed from this path's end, and may not be in its lowest form.", "eV": {"r²SCAN+rVV10": -0.29, "HSE06-D3(BJ)": -0.23, "rev-vdW-DF2": -0.23, "RPBE": -0.37}, "agreement": "The slab's 3 methods with dispersion agree on the sign, and span 0.06 eV, or 21% of r²SCAN+rVV10's value. RPBE, without dispersion, has the same sign as r²SCAN+rVV10.", "zero_point_term_to_add_eV": {"r²SCAN+rVV10": -0.01}}, {"quantity": "reaction energy to the lowest product found", "definition": "The same equation's energy, to the lowest product of a separate search over sites and conformers, which a learned potential proposed and DFT relaxed. No path to that product was calculated. This case's series take this value. Its route or site: over two bonded atoms. In it Zr103 is bonded to F145, O109, O97, O94, O118, O107 and O86; F145 is bonded to Zr103.", "eV": {"r²SCAN+rVV10": -0.51, "HSE06-D3(BJ)": -0.47, "rev-vdW-DF2": -0.47, "RPBE": -0.57}, "agreement": "The slab's 3 methods with dispersion agree on the sign, and span 0.04 eV, or 8% of r²SCAN+rVV10's value. RPBE, without dispersion, has the same sign as r²SCAN+rVV10."}, {"quantity": "reaction energy before anything leaves", "definition": "The energy of the path's end less that of the reactants apart.", "eV": {"r²SCAN+rVV10": -2.15, "HSE06-D3(BJ)": -2.01, "rev-vdW-DF2": -1.92, "RPBE": -1.13}, "agreement": "The slab's 3 methods with dispersion agree on the sign, and span 0.23 eV, or 11% of r²SCAN+rVV10's value. RPBE, without dispersion, has the same sign as r²SCAN+rVV10.", "zero_point_term_to_add_eV": {"r²SCAN+rVV10": 0.17}}, {"quantity": "desorption energy of what leaves", "definition": "The energy of the products apart less that of the path's end. It includes the surface's relaxation afterwards, and no barrier to it was searched for. In r²SCAN+rVV10 its surface after the step lies 0.22 eV above the lowest product found, so a better way to the gas may need up to that much less.", "eV": {"r²SCAN+rVV10": 1.86, "HSE06-D3(BJ)": 1.78, "rev-vdW-DF2": 1.69, "RPBE": 0.76}, "agreement": "The slab's 3 methods with dispersion agree on the sign, and span 0.17 eV, or 9% of r²SCAN+rVV10's value. RPBE, without dispersion, has the same sign as r²SCAN+rVV10.", "zero_point_term_to_add_eV": {"r²SCAN+rVV10": -0.18}}], "notes": ["No rate is given, since the barrier or the vibrations that were calculated don't support one."], "states": {"about": "All of these are r²SCAN+rVV10's, unless a key names another method. An atom's number is its place in the cell, and a bonded neighbour is any atom within about 1.3 times the sum of the covalent radii, which at a saddle can be a mere contact. Energies count from the surface before the step, with any arriving gas far away. An imaginary wavenumber is from DFT's curvature along a direction that the optimiser's model gave, so its size is roughly a lower limit. Stiff vibrations are the harmonic ones above 1300 cm⁻¹, of the atoms around the reacting bonds alone. A slab's gap and edges are those of the whole thin slab at its k-points, surface states and underside included, so they aren't the material's own. Where a molecule has no bound empty level, its LUMO is a state of its box. The dipole is the whole cell's, and is positive where its positive end is on top. Bader's charges are from VASP's smooth valence density, in basins that critic2 found, and in tests lay up to 0.23 e from those of our DFT code (about 6% of Si's, and 10% of H's). ", "in_order": [{"state": "the surface before the step", "is": "a minimum", "lengths_Å": {"O131–Zr105": 2.11}, "stiff_vibrations_per_cm": [3546, 3795], "bonded_neighbours_Å": {"Zr105": "O110 2.08, O131 2.11, O99 2.13, O108 2.17, O120 2.19, O96 2.19, O87 2.28", "Zr115": "O91 2.00, O110 2.06, O94 2.13, O118 2.17, O125 2.18, O121 2.19", "O131": "H142 0.96, Zr105 2.11"}, "bader_charges_e": {"Zr105": 2.68, "Zr115": 2.67, "O131": -1.33}, "gap_eV": {"r²SCAN+rVV10": 4.48, "HSE06-D3(BJ)": 5.58}, "band_edges_from_the_vacuum_eV": {"r²SCAN+rVV10": {"highest_filled": -6.65, "lowest_empty": -2.17}, "HSE06-D3(BJ)": {"highest_filled": -7.37, "lowest_empty": -1.79}}, "dipole_e_Å": -0.01}, {"state": "the first arriving gas", "is": "a molecule of HF", "lengths_Å": {"F145–H146": 0.92}, "stiff_vibrations_per_cm": [4055], "bonded_neighbours_Å": {"F145": "H146 0.92", "H146": "F145 0.92"}, "bader_charges_e": {"F145": -0.77, "H146": 0.77}, "homo_lumo_gap_eV": {"r²SCAN+rVV10": 9.72, "HSE06-D3(BJ)": 10.73}}, {"state": "the second arriving gas", "is": "a molecule of NH₃", "lengths_Å": {"N147–H148": 1.01}, "stiff_vibrations_per_cm": [1663, 1665, 3449, 3570, 3574], "bonded_neighbours_Å": {"N147": "H149 1.01, H148 1.01, H150 1.01", "H148": "N147 1.01"}, "bader_charges_e": {"N147": -1.23, "H148": 0.41}, "homo_lumo_gap_eV": {"r²SCAN+rVV10": 6.21, "HSE06-D3(BJ)": 6.75}}, {"state": "the adsorbed complex", "is": "a minimum off the path, the lowest that was found with the gas whole, which may lie at another site", "energy_eV": -2.19, "lengths_Å": {"N147–H146": 2.66, "F145–H146": 1.06, "N147–H148": 1.02, "N147–Zr117": 2.38, "H146–O126": 1.3}, "stiff_vibrations_per_cm": [1634, 1649, 1755, 3371, 3491, 3526, 3600, 3801], "bonded_neighbours_Å": {"Zr117": "O111 2.05, O93 2.08, O96 2.12, O120 2.20, O123 2.20, O126 2.32, N147 2.38", "O126": "H128 0.99, Zr100 2.24, Zr117 2.32", "F145": "H146 1.06", "H146": "F145 1.06", "N147": "H149 1.02, H148 1.02, H150 1.02, Zr117 2.38", "H148": "N147 1.02"}, "bader_charges_e": {"Zr117": 2.68, "O126": -1.36, "F145": -0.8, "H146": 0.72, "N147": -1.34, "H148": 0.48, "sum over the atoms from the gas": 0.01}, "gap_eV": {"r²SCAN+rVV10": 4.48, "HSE06-D3(BJ)": 5.58}, "dipole_e_Å": 0.02, "other_bonds_since_the_reactants": "Zr117–N147 formed"}, {"state": "the path's start", "is": "a minimum", "energy_eV": -2.22, "lengths_Å": {"Zr115–F145": 2.09, "N147–H146": 1.07, "O131–H148": 1.61, "F145–H146": 1.49, "N147–H148": 1.08, "O131–Zr105": 2.19}, "bonded_neighbours_Å": {"Zr105": "O110 2.08, O99 2.11, O108 2.17, O120 2.18, O131 2.19, O96 2.20, O87 2.25", "Zr115": "O110 2.09, O91 2.10, O94 2.15, O118 2.19, O121 2.24, O125 2.26, F145 2.09", "O131": "H142 0.96, Zr105 2.19", "F145": "Zr115 2.09", "H146": "N147 1.07", "N147": "H150 1.01, H149 1.02, H146 1.07, H148 1.08", "H148": "N147 1.08"}, "bader_charges_e": {"Zr105": 2.68, "Zr115": 2.73, "O131": -1.33, "F145": -0.78, "H146": 0.61, "N147": -1.35, "H148": 0.57, "sum over the atoms from the gas": 0.05}, "gap_eV": {"r²SCAN+rVV10": 4.47, "HSE06-D3(BJ)": 5.56}, "dipole_e_Å": 0.64}, {"state": "the saddle", "is": "a saddle", "energy_eV": -2.14, "lengths_Å": {"Zr115–F145": 2.04, "N147–H146": 1.04, "O131–H148": 1.18, "F145–H146": 1.69, "N147–H148": 1.33, "O131–Zr105": 2.26}, "angles_deg": {"H146–F145–Zr115": 109, "F145–H146–N147": 173, "H148–N147–H146": 113, "N147–H148–O131": 174, "Zr105–O131–H148": 134}, "imaginary_wavenumber_per_cm": 320, "bonded_neighbours_Å": {"Zr105": "O110 2.07, O99 2.11, O108 2.16, O120 2.18, O96 2.19, O87 2.21, O131 2.26", "Zr115": "F145 2.04, O110 2.10, O91 2.12, O94 2.16, O118 2.20, O121 2.23, O125 2.26", "O131": "H142 0.97, H148 1.18, Zr105 2.26", "F145": "Zr115 2.04", "H146": "N147 1.04", "N147": "H150 1.01, H149 1.02, H146 1.04, H148 1.33", "H148": "O131 1.18, N147 1.33"}, "bader_charges_e": {"Zr105": 2.68, "Zr115": 2.73, "O131": -1.33, "F145": -0.78, "H146": 0.56, "N147": -1.32, "H148": 0.61}, "gap_eV": {"r²SCAN+rVV10": 4.46, "HSE06-D3(BJ)": 5.56}, "dipole_e_Å": 0.45}, {"state": "the path's end", "is": "a minimum", "energy_eV": -2.15, "lengths_Å": {"Zr115–F145": 2.03, "N147–H146": 1.03, "O131–H148": 1.07, "F145–H146": 1.75, "N147–H148": 1.51, "O131–Zr105": 2.3}, "bonded_neighbours_Å": {"Zr105": "O110 2.06, O99 2.11, O108 2.15, O120 2.18, O87 2.19, O96 2.19, O131 2.30", "Zr115": "F145 2.03, O110 2.11, O91 2.13, O94 2.17, O118 2.20, O121 2.22, O125 2.25", "O131": "H142 0.97, H148 1.07, Zr105 2.30", "F145": "Zr115 2.03", "H146": "N147 1.03", "N147": "H150 1.01, H149 1.02, H146 1.03", "H148": "O131 1.07"}, "bader_charges_e": {"Zr105": 2.68, "Zr115": 2.73, "O131": -1.35, "F145": -0.77, "H146": 0.54, "N147": -1.31, "H148": 0.64}, "gap_eV": {"r²SCAN+rVV10": 4.45, "HSE06-D3(BJ)": 5.55}, "dipole_e_Å": 0.38}, {"state": "the surface after the step", "is": "a minimum", "lengths_Å": {"Zr115–F145": 2.0}, "stiff_vibrations_per_cm": [3855], "bonded_neighbours_Å": {"Zr105": "O110 2.04, O87 2.09, O120 2.10, O99 2.11, O108 2.15, O96 2.20", "Zr115": "F145 2.00, O91 2.14, O110 2.16, O94 2.21, O121 2.21, O118 2.21, O125 2.22", "F145": "Zr115 2.00"}, "bader_charges_e": {"Zr105": 2.63, "Zr115": 2.74, "F145": -0.76}, "gap_eV": {"r²SCAN+rVV10": 4.44, "HSE06-D3(BJ)": 5.55}, "band_edges_from_the_vacuum_eV": {"r²SCAN+rVV10": {"highest_filled": -6.59, "lowest_empty": -2.15}, "HSE06-D3(BJ)": {"highest_filled": -7.33, "lowest_empty": -1.78}}, "dipole_e_Å": 0.01}, {"state": "the first leaving gas", "is": "a molecule of H₂O", "lengths_Å": {"O131–H148": 0.96}, "stiff_vibrations_per_cm": [1636, 3783, 3887], "bonded_neighbours_Å": {"O131": "H148 0.96, H142 0.96", "H148": "O131 0.96"}, "bader_charges_e": {"O131": -1.23, "H148": 0.62}, "homo_lumo_gap_eV": {"r²SCAN+rVV10": 7.2, "HSE06-D3(BJ)": 7.96}}, {"state": "the second leaving gas", "is": "a molecule of NH₃", "lengths_Å": {"N147–H146": 1.01}, "stiff_vibrations_per_cm": [1661, 1662, 3443, 3564, 3565], "bonded_neighbours_Å": {"H146": "N147 1.01", "N147": "H150 1.01, H149 1.01, H146 1.01"}, "bader_charges_e": {"H146": 0.39, "N147": -1.2}, "homo_lumo_gap_eV": {"r²SCAN+rVV10": 6.21, "HSE06-D3(BJ)": 6.76}}]}, "structures": {"about": "Positions in Å of the reacting groups and the atoms that hold them, with the vacuum along +z. The minima and saddles are r²SCAN+rVV10's. The slab is periodic in its plane, so two bonded atoms may be printed a cell apart.", "the path's start": "O87 -4.00 9.41 12.64; O91 -5.87 6.45 13.73; O94 -8.67 7.36 14.05; O96 -2.38 11.03 13.99; O99 -3.16 7.47 14.25; Zr105 -3.63 9.44 14.85; O108 -4.73 11.30 14.87; O110 -5.61 8.90 15.15; Zr115 -6.94 7.30 15.32; O118 -7.87 5.31 15.40; O120 -1.59 9.11 15.56; O121 -8.04 9.22 15.68; O125 -5.13 6.33 16.26; O131 -3.83 9.40 17.03; H142 -2.94 9.39 17.40; F145 -7.44 7.18 17.35; H146 -6.53 8.04 18.16; N147 -5.86 8.72 18.64; H148 -4.98 8.87 18.04; H149 -6.32 9.63 18.69; H150 -5.62 8.39 19.57", "the saddle": "O87 -4.00 9.41 12.65; O91 -5.86 6.46 13.74; O94 -8.68 7.36 14.05; O96 -2.38 11.03 13.99; O99 -3.16 7.47 14.24; Zr105 -3.63 9.44 14.82; O108 -4.72 11.30 14.92; O110 -5.60 8.90 15.17; Zr115 -6.95 7.30 15.35; O118 -7.87 5.31 15.40; O120 -1.61 9.11 15.56; O121 -8.04 9.22 15.66; O125 -5.15 6.29 16.26; O131 -3.77 9.36 17.08; H142 -2.86 9.25 17.40; F145 -7.43 7.19 17.34; H146 -6.27 8.02 18.23; N147 -5.54 8.61 18.68; H148 -4.56 8.94 17.84; H149 -6.00 9.48 18.95; H150 -5.22 8.14 19.52", "the path's end": "O87 -4.00 9.41 12.65; O91 -5.86 6.47 13.74; O94 -8.68 7.36 14.05; O96 -2.38 11.04 13.98; O99 -3.16 7.47 14.24; Zr105 -3.64 9.44 14.80; O108 -4.72 11.30 14.92; O110 -5.59 8.91 15.19; Zr115 -6.95 7.31 15.36; O118 -7.88 5.31 15.38; O120 -1.62 9.12 15.57; O121 -8.04 9.22 15.66; O125 -5.16 6.28 16.25; O131 -3.72 9.37 17.10; H142 -2.81 9.22 17.39; F145 -7.45 7.17 17.33; H146 -6.25 7.97 18.31; N147 -5.48 8.50 18.77; H148 -4.42 8.94 17.79; H149 -5.91 9.35 19.12; H150 -5.16 7.96 19.56"}, "notes_on_the_results": {"doubts": ["At the path's start F145–H146 parted already. No saddle was located for that, and one may lie higher."]}, "run_times": ["search for the step's paths with the learned potential PET-MAD and D3(BJ) (150 atoms): 4,755 s on 16 vCPUs (AMD EPYC).", "starts for a second search with the learned potential PET-MAD and D3(BJ) (150 atoms): 427 s on 8 vCPUs (AMD EPYC).", "searches for saddles and their ends with a learned potential, and not DFT (150 atoms): 69 s on one shared H100.", "single points on a second search's paths with the learned potential PET-MAD and D3(BJ) (150 atoms): 350 s on 4 vCPUs (AMD EPYC).", "r²SCAN+rVV10 relaxation in VASP, with the learned potential PET-MAD choosing the steps, 13 runs (143 to 150 atoms): 443 to 1,057 s each on 32 vCPUs (AMD EPYC, Intel Xeon).", "r²SCAN+rVV10 single point in VASP, after a rough start in RPBE, 16 runs (143 to 150 atoms): 359 to 717 s each on 32 vCPUs (AMD EPYC, Intel Xeon).", "r²SCAN+rVV10 relaxation of a molecule in VASP, with the learned potential PET-MAD choosing the steps, 5 runs (2 to 4 atoms): 81 to 120 s each on 8 vCPUs (AMD EPYC, Intel Xeon).", "r²SCAN+rVV10 single point of a molecule in VASP, after a rough start in RPBE, 5 runs (2 to 4 atoms): 85 to 105 s each on 8 vCPUs (AMD EPYC, Intel Xeon).", "r²SCAN+rVV10 search for saddles and their ends in VASP, with the learned potential PET-MAD choosing the steps (150 atoms): 7,867 s on 32 vCPUs (Intel Xeon).", "search for the lowest product with the learned potential PET-MAD and D3(BJ), 2 runs (146 to 150 atoms): 284 to 498 s each on 16 vCPUs (AMD EPYC, Intel Xeon).", "first guesses at the step's saddles with the learned potential PET-MAD and D3(BJ) (146 atoms): 514 s on 16 vCPUs (AMD EPYC).", "relaxations with a learned potential, and not DFT (143 atoms): 30 s on one shared H100.", "checks of the proposed structures with the learned potential PET-MAD and D3(BJ) (146 atoms): 79 s on 8 vCPUs (AMD EPYC).", "relaxations with the learned potential PET-MAD and D3(BJ) (143 atoms): 103 s on 8 vCPUs (AMD EPYC).", "rev-vdW-DF2 single point in VASP, after a rough start in RPBE, 7 runs (143 to 150 atoms): 262 to 427 s each on 16 vCPUs (AMD EPYC, Intel Xeon).", "RPBE single point in VASP, after a rough start in RPBE, 7 runs (143 to 150 atoms): 275 to 425 s each on 16 vCPUs (AMD EPYC, Intel Xeon).", "HSE06-D3(BJ) single point in VASP, after a rough start in RPBE, 7 runs (143 to 150 atoms): 1,268 to 1,562 s each on 32 vCPUs (AMD EPYC, Intel Xeon).", "rev-vdW-DF2 single point of a molecule in VASP, after a rough start in RPBE, 4 runs (2 to 4 atoms): 27 to 34 s each on 8 vCPUs (AMD EPYC).", "RPBE single point of a molecule in VASP, after a rough start in RPBE, 4 runs (2 to 4 atoms): 16 to 21 s each on 8 vCPUs (AMD EPYC).", "HSE06-D3(BJ) single point of a molecule in VASP, after a rough start in RPBE, 4 runs (2 to 4 atoms): 25 to 30 s each on 8 vCPUs (AMD EPYC).", "r²SCAN+rVV10 force constants by finite differences in VASP, 6 runs (143 to 150 atoms): 8,921 to 27,471 s each on 32 vCPUs (AMD EPYC, Intel Xeon).", "r²SCAN+rVV10 force constants by finite differences in VASP, 4 runs (2 to 4 atoms): 263 to 481 s each on 8 vCPUs (AMD EPYC)."]}